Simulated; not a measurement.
{"formula": "C12H10MnN2O6", "space_group": "C2/c", "property": "magnetic ground state among collinear orders", "method": {"name": "r²SCAN+rVV10", "program": "dft", "known_error": "On insulators without a U in our tests, it told rightly whether a magnet has a net moment or is an antiferromagnet in 124 of 135, missed measured ordered moments by 0.4 μB on average, and gave an order to 9 of 22 that really have none. Its competing phases and elements may have used one too. Put on one zero, their energies agreed within 0.13 meV per atom in nine of ten, but about one magnetic run in fifty ended in another state."}, "notes": ["The moments are spins alone, and a site's is that within a sphere whose radius is about 0.4 of its atom's shortest bond.", "Without a U, the gap in r²SCAN+rVV10 of a compound with moments on an open d shell can be several times too narrow."], "caution": "Some of these results are doubtful; see the notes after them.", "values": {"magnetic_order": "antiferromagnetic", "kind_of_order_is_decided_in_this_method": true, "net_moment_μB_per_formula_unit": 0.0, "site_moments_μB": {"Mn": [4.14, -4.14]}, "list_of_orders": [{"order": "the ground state's order (spins opposed in half of the Mn–Mn pairs at 6.93 Å and none at 7.09 Å)", "energy_meV_per_magnetic_atom": -1.1}, {"order": "spins opposed in half of the Mn–Mn pairs at 6.93 Å and half at 7.09 Å", "energy_meV_per_magnetic_atom": -1.0}, {"order": "spins opposed in half of the Mn–Mn pairs at 6.93 Å and all at 7.09 Å", "energy_meV_per_magnetic_atom": -1.0}, {"order": "spins opposed in all of the Mn–Mn pairs at 6.93 Å and none at 7.09 Å", "energy_meV_per_magnetic_atom": -0.2}, {"order": "parallel spins", "energy_meV_per_magnetic_atom": 0}]}, "structure": {"cell": {"a": 11.337, "b": 7.966, "c": 12.618, "beta": 98.48}, "sites": [["N", "8f", 0.0718, 0.0755, 0.3421], ["H", "8f", 0.1211, 0.3045, 0.0292], ["H", "8f", 0.1601, 0.2188, 0.4637], ["H", "8f", 0.1933, 0.4396, 0.2033], ["H", "8f", 0.2127, 0.028, 0.0865], ["H", "8f", 0.2553, 0.2737, 0.2619], ["Mn", "4e", 0, 0.2964, 0.25], ["C", "8f", 0.0282, 0.3751, 0.6451], ["C", "8f", 0.0292, 0.0756, 0.8066], ["C", "8f", 0.0406, 0.2146, 0.8757], ["C", "8f", 0.1098, 0.1975, 0.9759], ["C", "8f", 0.1327, 0.0919, 0.4403], ["C", "8f", 0.1585, 0.0433, 0.0088], ["O", "8f", 0.0293, 0.4887, 0.3686], ["O", "8f", 0.1392, 0.3621, 0.6712], ["O", "8f", 0.1843, 0.319, 0.2174]], "relaxed_in": "r²SCAN+rVV10", "starting_structure": "a measured one from the Crystallography Open Database"}, "ground_state": {"method": "r²SCAN+rVV10", "program": "dft", "energy_above_hull_meV_per_atom": 186}, "notes_on_the_results": {"notes": ["By their coarse meshes of k-points, the list's energies can be several meV off.", "Its volume ends 5% smaller than in the measured structure from which it began. The calculation leaves out thermal and zero-point expansion.", "Spins are opposed in half of the Mn–Mn pairs at 6.93 Å and in none at 7.09 Å. The spins form (110) layers 2.6 to 3.8 Å apart, two up and two down. With its spins parallel, the net moment is 5.00 μB per formula unit, which counts the spin outside the spheres too.", "This is the lowest state found from nine collinear starts. The list's distances and energies, per Mn, are from rougher runs with fewer k-points, on the structure relaxed from parallel spins. With the full k-points, and relaxed only where that promised a gain, this state lies 1.1 meV per Mn below parallel spins. Relaxing this order promised next to no gain, so its structure is the one to which the parallel start relaxed. The list leaves out further states, from −0.2 up."]}}